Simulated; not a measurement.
{"formula": "Ti5Te4", "space_group": "I4/m", "property": "band gap", "method": {"name": "HSE06, without phonons or spin–orbit coupling", "program": "dft", "known_error": "In our tests on 44 magnetic insulators of 3d metals, HSE06 missed the measured gap, mostly an edge of absorption, by 0.7 eV on average, and was usually too wide."}, "notes": ["Whether the gap is direct is judged in the zone of the magnetic cell, which is twice as large as the crystal's primitive cell and folds its bands.", "Spin–orbit coupling, which is left out, may narrow or close this gap.", "In our tests on 257 tellurides, it took 0.2 eV off the gap in the median, and up to 0.6.", "HSE06 can hold up moments and open a false gap in a compound that is really a metal, as many with one d electron or a mixed valence are.", "HSE06 with spin–orbit coupling isn't set up here for magnets."], "caution": "The crystal's structure or ground state is in some doubt; see the notes after the results.", "structure": {"cell": {"a": 10.304, "c": 3.928}, "sites": [["Ti", "2a", 0, 0, 0], ["Ti", "8h", 0.3184, 0.3927, 0], ["Te", "8h", 0.0684, 0.2723, 0]], "relaxed_in": "r²SCAN", "starting_structure": "a measured one from the Crystallography Open Database"}, "values": {"band_gap_eV": 0.08, "gap_type": "indirect", "least_direct_gap_eV": 0.19, "band_gap_with_spin_orbit_eV": null}, "ground_state": {"method": "r²SCAN", "program": "dft", "energy_above_hull_meV_per_atom": 0, "band_gap_eV": 0.0, "band_gap_with_spin_orbit_eV": 0.0, "magnetic_order": "antiferromagnetic"}, "notes_on_the_results": {"notes": ["The remaining notes are on the crystal's structure and ground state.", "Its volume ends 7% larger than in the measured structure from which it began, which is beyond the usual error.", "Only some starts reach its moments, and DFT often gives such a metal moments that the real one lacks, so this one's may not be real.", "In its magnetic order, a distortion strains the crystal by up to 1.6% and shifts atoms by up to 0.07 Å, which is averaged out in the structure that is given."]}, "run_times": {"this_property": ["HSE06 single point with band energies, 4 runs (18 atoms, 36 k-points, spin-polarised): from 14 min (bands at 15 k-points) to 27 min (bands at 12 k-points) on 32 vCPUs, summing to 72 min.", "PBEsol+U single point, 6 runs (18 atoms, 8 k-points, spin-polarised): 47 s to 7.9 min each on 4 vCPUs (Intel Xeon), summing to 22 min.", "PBEsol+U search for the lowest filling of the orbitals (18 atoms, 8 k-points, spin-polarised, light settings): 4.8 min on 4 vCPUs (AMD EPYC).", "HSE06 single point with band energies, with its SCF unconverged, 2 runs (18 atoms, 36 k-points, bands at 12 k-points, spin-polarised): 3.1 to 4.5 min each on 32 vCPUs (AMD EPYC).", "Together these used 44 vCPU-hours."]}}